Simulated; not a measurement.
{"formula": "RbKAu4As2", "space_group": "I-4", "property": "refractive index and optical absorption", "method": {"name": "r²SCAN+rVV10 by independent particles, moved to HSE06's gap, without excitons, local fields, phonons or spin–orbit coupling", "program": "dft", "known_error": "In our tests on 54 crystals with direct gaps over 1.2 eV, it missed the refractive index measured below the gap by 3% on average, while Abbe numbers were about a quarter too high, and absorption near the edge was often only half the measured."}, "notes": ["If p, d or f levels of Au form a band edge, spin–orbit coupling mixes them, which can brighten a weak or forbidden transition, though not one that parity forbids, and can shrink the spread between polarisations.", "The remaining notes are on the crystal's structure and ground state.", "With spin–orbit coupling a gap in r²SCAN+rVV10 is usually too narrow, so it needn't be nearer the real one than the gap without."], "caution": "Some of these results are doubtful; see the notes after them.", "values": {"refractive_index_at_long_wavelengths": 3.41, "electronic_permittivity": 11.6, "refractive_index_at_589_nm": 4.37, "refractive_index_at_589_nm_by_polarisation": {"across c": 3.22, "along c": 6.06}, "birefringence_at_long_wavelengths": 0.769, "birefringence_at_589_nm": 2.841, "abbe_number": null, "onset_of_direct_absorption_at_1_per_μm_eV": 1.28, "onset_above_band_gap_eV": 0.32, "onset_of_direct_absorption_at_10_per_μm_eV": 1.53, "direct_absorption_at_589_nm_per_μm": 52, "efficiency_of_an_ideal_solar_cell_0.5_μm_thick_by_direct_absorption_percent": 23.8}, "structure": {"cell": {"a": 5.667, "c": 15.786}, "sites": [["Rb", "2a", 0, 0, 0], ["K", "2c", 0, 0.5, 0.25], ["Au", "8g", 0.0311, 0.2492, 0.6255], ["As", "2b", 0, 0, 0.5], ["As", "2d", 0, 0.5, 0.75]], "relaxed_in": "r²SCAN+rVV10", "starting_structure": "a calculated one from the Open Quantum Materials Database"}, "ground_state": {"method": "r²SCAN+rVV10", "program": "dft", "energy_above_hull_meV_per_atom": 108, "magnetic_order": "none"}, "notes_on_the_results": {"notes": ["Every transition is moved up by 0.42 eV, which makes the least direct gap 1.08 eV, as in HSE06. The band gap in HSE06 is 0.96 eV, and without phonons nothing is absorbed between the two.", "The transition across r²SCAN+rVV10's least direct gap, at Γ, is weak: its Kane energy 2|p|²/m is 0.41 eV, as a mean over polarisations (0.62 across c and 0.00 along c). That is summed over the 2 transitions within about 0.03 eV of the lowest. The first transition at that point whose mean Kane energy is 1 eV or more lies 0.29 eV higher.", "Some polarisation reaches 1 per μm at 1.23 eV, and at 1.40 eV all of them do, a spread of 0.16 eV. By axis, it is first reached at 1.23 eV across c and 1.40 eV along c.", "Up to 8 eV, the mean ε₂, smoothed by 0.1 eV, has a peak of 21 at 2.2 eV.", "Light of 589 nm lies above the direct gap, so the index there is the real part of a complex one, which we haven't tested and which can change fast with the wavelength. The mean index doesn't rise from 656 nm to 486, where it is 4.23 and 2.72, so it has no Abbe number.", "Sunlight (AM1.5G) offers 50.5 mA/cm² above the band gap of 0.96 eV, of which a film 500 nm thick on a mirror, with no reflection at its front, absorbs 38.9 by direct transitions. With only the radiative loss of a perfect absorber with that gap, a film's efficiency would be 23.8%.", "Spin–orbit coupling, which is left out, narrows the least direct gap by 0.13 eV, and may move the onsets by as much.", "The onsets share the error of HSE06's gap. In our tests on 27 semiconductors to which it gave under 1 eV, HSE06 missed the measured gap by 0.2 eV on average.", "The remaining notes are on the crystal's structure and ground state.", "At its size, the gap in r²SCAN+rVV10 is typically 20 to 40% too narrow, by our tests, and can be under half the real one."]}, "run_times": {"this_property": ["HSE06 single point with band energies (8 atoms, 75 k-points, bands at 6 k-points): 43 s on 16 vCPUs (Intel Xeon).", "r²SCAN+rVV10 single point with independent-particle optics (8 atoms, 144 k-points, 36-point k-mesh for the optics, 107 bands, k·p interpolation between the k-points): 63 s on 4 vCPUs (Intel Xeon).", "r²SCAN+rVV10 single point with independent-particle optics (8 atoms, 144 k-points, 1 k-point for the optics, 14 empty bands): 66 s on 4 vCPUs (Intel Xeon).", "Together these used 20 vCPU-minutes."]}}